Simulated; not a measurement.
{"formula": "VP4O12", "space_group": "C2/c", "property": "altermagnetism and spin splitting", "method": {"name": "r²SCAN+U (U = 1 eV on V)", "program": "dft", "known_error": "Its classing of a given order agreed with a second analysis for all 137 antiferromagnets in our tests, so it is as sure as the calculated order and structure."}, "notes": ["These values belong to the calculated collinear order, which may well not be the real one, and another order would have others.", "The remaining notes are on the crystal's structure and ground state.", "r²SCAN+U can choose the wrong magnetic order, or give one to a crystal that really has none.", "A U can give moments to a compound with one d electron that really has none, as it does the metal SrVO₃, and VO₂, whose ions really pair."], "caution": "The crystal's structure or ground state is in some doubt; see the notes after the results.", "structure": {"cell": {"a": 9.253, "b": 13.603, "c": 7.477, "beta": 112.54}, "sites": [["V", "4e", 0, 0.1365, 0.25], ["P", "8f", 0.0509, 0.3373, 0.0918], ["P", "8f", 0.1376, 0.0786, 0.6992], ["O", "4e", 0, 0.391, 0.25], ["O", "4e", 0, 0.8743, 0.25], ["O", "8f", 0.0633, 0.3465, 0.604], ["O", "8f", 0.1073, 0.2341, 0.1791], ["O", "8f", 0.1197, 0.031, 0.1905], ["O", "8f", 0.1441, 0.1259, 0.5212], ["O", "8f", 0.212, 0.3933, 0.1211]], "relaxed_in": "r²SCAN+U (U = 1 eV on V)", "starting_structure": "a calculated one from the Alexandria database"}, "values": {"is_altermagnet": false, "largest_spin_moment_within_a_sphere_μB": 0.82}, "ground_state": {"method": "r²SCAN+U", "program": "dft", "energy_above_hull_meV_per_atom": 29, "magnetic_order": "antiferromagnetic", "kind_of_order_is_decided_in_this_method": false}, "notes_on_the_results": {"notes": ["In the calculated order, spins are opposed in all of the V–V pairs at 5.27 Å and in all at 5.63 Å. The real crystal's pattern can be another.", "It isn't an altermagnet, since an inversion takes one spin's atoms to the other's, which makes the two spins' bands the same at every k-point. None of the orders that were searched is one.", "The remaining notes are on the crystal's structure and ground state.", "Another structure of this formula, one from the Materials Project in space group Pbcn, lies 10 meV per atom below the crystal.", "The magnetic order is undecided, since the lowest states are too close to rank with confidence.", "The gap depends on the order: in r²SCAN+U and on the same k-points, another state, with a net moment of 1.0 μB per formula unit, has a gap that is 0.15 eV narrower."]}}